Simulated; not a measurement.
{"fragment": "SiH3N(CH3)2", "formula": "SiC2H9N", "covered_by": "CO*, 6 in the cell, or 5.7 a nm²", "face": "δ-Ni₂Si(100)", "about": "Part of a network of reactions for the thermal atomic layer deposition of Ni2Si on itself. The slab was cut from the crystal at rev-vdW-DF2's lattice (a = 5.016, b = 3.715, c = 7.040 Å), and is 6.9 Å thick, with its lowest 44% of atoms held and Ni outermost. In rev-vdW-DF2 it had the lowest surface energy, by only 1 to 3%, of 57 endings of 9 low-index faces that aren't polar, each in its smallest cell, at chemical potentials midway between those of the film's equilibria with its two neighbouring solids. In rev-vdW-DF2's tests of this slab with Cl, CO and an adatom, a finer k-mesh than the energies' moved an energy of adsorption by up to 0.007 eV (0.5%), a wider cell (where the site was the same) by 0.009 eV (0.7%), and more held layers by 0.07 eV (5.0%), where the percentages are of those energies' mean size. The film is taken to be this form of the crystal, though it may grow in another, or be amorphous.", "method": "Plane-wave PAW DFT in our DFT code. rev-vdW-DF2 made the structures and vibrations, from starts that learned potentials proposed, and r²SCAN+rVV10, optB88-vdW and RPBE are single points on those structures. optB88-vdW is close kin to rev-vdW-DF2, so their agreement shows little. RPBE has no dispersion, so it binds large fragments too weakly, to the slab and to each other. A star marks what is adsorbed. Energies are electronic, with no zero-point energy unless they say so. PET-MAD ran with D3 dispersion. The slab is Ni48Si24, with its lowest 32 atoms held, in a cell of 1.05 nm² by 25 Å, with a dipole correction. Its k-mesh is 2×2 shifted for structures and 3×3 for energies, which are extrapolated from a Gaussian smearing of 0.2 eV. Each energy had a search for lower electronic states. rev-vdW-DF2's also tested for a magnet, and the other methods have spin only where it found one. In a bond or a structure the slab's atoms are marked (s) and the layer's (l), and z is from the slab's highest atom under the layer alone. Atoms count as bonded within 1.22 times the sum of their covalent radii plus 0.1 Å, and hollows of different stacking aren't told apart. Wavenumbers are with the slab held still, so by the reduced mass the stretch of a bond to one of its atoms is too low, by up to about half where that atom is much the lighter. The layer is held still too, so the stretch of a heavy atom's bond to one of its light atoms can be several times too low. The layer's copies are spectators, and whatever the equation names is added to them. Every structure has that same count, which stay whole on the slab but are arranged anew, and its energy is taken against the layer alone, as its own search arranged it, which needn't be the lowest way. What is added can squeeze the spectators into the rest of a small cell, which can cost more than on a wide face at this coverage. Only a metal atom that is added, bare or in a complex, may bond to spectators, and not if one of its ligands is their like. Any other bond to one counts as another species, and so as another step. Whether such a layer would form, or last at a process's temperature, isn't tested here.", "the_layer_alone_in_rev-vdW-DF2": {"copies_by_their_bonds": {"C to 1 Ni": 6}}, "known_errors": ["Against 9 binding energies of H, O and small molecules on Ru, Rh and Ir, derived from measurements, the mean absolute error was 0.33 eV (29% of the mean size) in rev-vdW-DF2, 0.49 (43%) in r²SCAN+rVV10, 0.33 (29%) in optB88-vdW and 0.29 (25%) in RPBE. In rev-vdW-DF2, all of them were too strong. RPBE's error is mostly that of NH₃ and two alkanes, which it binds too weakly or not at all. In rev-vdW-DF2, 7 differences between them of over 0.2 eV (0.61 on average) were 25% off, and 100% had the right sign. So rev-vdW-DF2 missed our pass mark (0.2 eV and 25%, with differences under 50% off and 85% right in sign). Trends between faces are barely tested. No measured case had a halogen, a precursor or a large ligand, or was on Mo or a compound.", "That check is of clean faces. Among spectators only two values were checked, water's binding among O on Ru and CO's barrier to burning among O on Rh (with 0.44 of a layer, against the measured 0.5), and the mean absolute error was 0.18 eV (20% of the mean size) in rev-vdW-DF2, 0.33 (37%) in r²SCAN+rVV10, 0.18 (21%) in optB88-vdW and 0.27 (30%) in RPBE. These are too few for a pass.", "A lower arrangement may exist. A fragment that is no step's reactant has seldom had such a start.", "Of 161 random states and tops on covered faces, a search twice as long from another seed found one lower by over 0.1 eV for 29 (18%), by 1.12 eV at most, and only a higher one for 25. It found one for 1 of the 2 that had none.", "In 14 random cases with no spin in the narrower cells, VASP's r²SCAN+rVV10 gave the saddles' heights over their two ends within 0.008 eV of this program's on average (1.0% of their mean size), and 0.04 eV at worst."], "search": "The learned potential PET-MAD relaxed 56 starts, and then 48 changes to the lowest. The starts brought the free molecule down onto the layer or into a hole in it, or took its poses from the clean face, so a lower form may lie behind a barrier. One more had DFT's state on the clean face, held while the spectators settled. Some were set aside, as it broke up (13 starts). Another learned potential relaxed the lowest again. DFT relaxed 6 of the proposed structures.", "reaction": "SiH3N(CH3)2(g) → SiH3N(CH3)2*", "its_energy_eV": {"covered": {"rev-vdW-DF2": -1.59, "r²SCAN+rVV10": -1.86, "optB88-vdW": -1.58, "RPBE": -0.42, "range": "1.44 eV, 106% of their mean size (0.28 eV without RPBE)", "signs": "agree"}, "clean": {"rev-vdW-DF2": -2.26, "r²SCAN+rVV10": -2.56, "optB88-vdW": -2.16, "RPBE": -1.14}}, "rise_from_the_clean_face_eV": {"rev-vdW-DF2": 0.67, "r²SCAN+rVV10": 0.69, "optB88-vdW": 0.57, "RPBE": 0.73, "range": "0.16 eV, 24% of their mean size (0.12 eV without RPBE)", "signs": "agree"}, "entrance": "PET-MAD pressed the molecule through the layer onto the slab and lifted it off in several ways, and DFT relaxed only the highest point of the lowest one or two, with the height of its centre held and springs that keep its bonds from stretching far, which can raise it. A point whose layer then moved by over 0.8 Å is passed over, so the easiest way in may be lower. It lay 3.2 Å from the slab, and at -0.45 eV against the free molecule in rev-vdW-DF2. So no clear barrier over the gas was seen, but the potential may hide one further in. The layer moved by up to 0.3 Å in that relaxation, so a point further in may lie higher.", "in_rev-vdW-DF2": {"bonded": "Si to 2 Ni; H to 1 Ni (×2)", "bonded_on_the_clean_face": "N to 1 Ni; Si to 2 Ni and 1 Si; H to 1 Ni (×2)", "bonds_to_the_slab_Å": {"Si10–Ni(s)": [2.28, 2.34], "H12–Ni(s)": [1.57], "H13–Ni(s)": [1.56]}, "own_bonds_Å": {"C1–N5": 1.46, "N5–C6": 1.46, "N5–Si10": 1.74, "Si10–H11": 1.5, "Si10–H12": 1.73, "Si10–H13": 1.74}, "bader_charge_e": 0.09, "bader_charges_e": {"C1": 0.34, "N5": -1.42, "C6": 0.33, "Si10": 2.31}, "work_function_eV": {"the_layer_alone": 5.7, "with_it": 5.15}, "wavenumbers_cm-1": "57 85 97 133 168 179 245 265 309 313 391 469 552 666 720 781 950 969 1043 1044 1081 1124 1140 1241 1394 1418 1423 1433 1449 1468 1628 1642 2112 2870 2873 2954 2962 3005 3006", "to_the_nearest_spectators_Å": ["H7–O(l) 2.57", "H4–O(l) 2.74", "H11–C(l) 2.84"], "structure_Å": "C1 0.00 0.00 3.86; H2 -0.64 -0.75 3.37; H3 0.56 -0.50 4.67; H4 -0.65 0.76 4.31; N5 0.89 0.63 2.88; C6 1.70 1.69 3.49; H7 1.05 2.40 4.01; H8 2.43 1.29 4.22; H9 2.26 2.24 2.71; Si10 1.66 -0.40 1.71; H11 2.70 -1.27 2.34; H12 0.39 -1.55 1.53; H13 2.74 0.82 1.10; Ni(s) 2.27 0.51 -0.36; Ni(s) 0.51 -1.34 -0.02; O(l) -0.53 3.72 2.47; O(l) -2.94 1.02 2.81; C(l) 5.28 -1.91 1.35"}, "doubts": ["Some of these results are doubtful; see the notes after them."], "notes_on_the_results": {"doubts": ["In rev-vdW-DF2 1 of 6 starts of SiH3N(CH3)2* didn't stay as they were. The lowest of those became SiH2N(CH3)2* + H*, 0.17 eV above the given state, which may be short-lived.", "On PET-MAD 13 of 56 starts of SiH3N(CH3)2* broke up, so it may split where it reaches the slab, as most of those starts put it in a ready hole in the layer. Its state is only the lowest that stayed whole.", "In rev-vdW-DF2 1 of 5 starts of SiH3N(CH3)2* on the clean face didn't stay as they were. The lowest of those became SiH2N(CH3)2* + H*, 0.04 eV below the given state, which may be short-lived.", "On PET-MAD 17 of 112 starts of SiH3N(CH3)2* on the clean face broke up, so it may split as it lands. Its state is only the lowest that stayed whole."]}, "run_times": ["a search for a fragment's layers with the learned potential PET-MAD (112 atoms): 4,357 s on 16 vCPUs (AMD EPYC).", "anneals by molecular dynamics, and relaxations with a learned potential, and not DFT (84 atoms): 110 s on one shared H100.", "relaxations with a learned potential, and not DFT, 2 runs (84 to 97 atoms): 2 s each on one shared H100.", "rev-vdW-DF2 relaxation of a slab in our DFT code, 11 runs (84 to 97 atoms): 111 to 262 s each on 16 vCPUs (AMD EPYC, Intel Xeon).", "rev-vdW-DF2 single point on a slab in our DFT code, with a search for lower electronic states, 7 runs (84 to 97 atoms): 28 to 548 s each on 16 vCPUs (AMD EPYC, Intel Xeon).", "a search for a fragment's poses with the learned potential PET-MAD (85 atoms): 817 s on 16 vCPUs (AMD EPYC).", "a search for a fragment's poses among spectators with the learned potential PET-MAD (97 atoms): 1,749 s on 16 vCPUs (Intel Xeon).", "a search for spectators' places around a held fragment with the learned potential PET-MAD (97 atoms): 131 s on 16 vCPUs (AMD EPYC).", "r²SCAN+rVV10 single point on a slab in our DFT code, with a search for lower electronic states, 4 runs (84 to 97 atoms): 256 to 470 s each on 16 vCPUs (Intel Xeon).", "optB88-vdW single point on a slab in our DFT code, with a search for lower electronic states, 4 runs (84 to 97 atoms): 74 to 148 s each on 16 vCPUs (Intel Xeon).", "RPBE single point on a slab in our DFT code, with a search for lower electronic states, 4 runs (84 to 97 atoms): 32 to 61 s each on 16 vCPUs (AMD EPYC, Intel Xeon).", "rev-vdW-DF2 force constants of an adsorbate by finite differences in our DFT code, 3 runs (97 atoms): 449 to 1,586 s each on 16 vCPUs (Intel Xeon).", "rev-vdW-DF2 relaxation with a molecule's height held in our DFT code, with the learned potential PET-MAD choosing the steps, 2 runs (97 atoms): 116 to 777 s each on 16 vCPUs (AMD EPYC, Intel Xeon)."]}